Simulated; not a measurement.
{"formula": "RbAgRe2O8", "space_group": "C2/m", "property": "effective masses", "method": {"name": "r²SCAN without spin–orbit coupling or phonons, as the bare bands' conductivity masses, averaged over each edge's carriers at 300 K", "program": "The DFT code and BoltzTraP2 26.3.1"}, "notes": ["A carrier's mass is the harmonic mean over directions.", "The distance to the next band is the least at one k-point, among the states within 0.1 eV of the edge.", "Spin–orbit coupling on its heavy atoms can change the masses markedly.", "Values are capped at 50 mₑ. A heavier mass is only rough, and the interpolation's noise can make it far too light.", "Coordinates of k are in the reciprocal axes of the conventional cell.", "The remaining notes are on the crystal's structure and ground state.", "r²SCAN puts Cu's and Ag's filled d levels too high, so such a compound's gap is typically 0.8 to 1.5 eV too narrow, and can close."], "caution": "Some of these results are doubtful; see the notes after them.", "structure": {"cell": {"a": 10.642, "b": 5.812, "c": 7.234, "beta": 113.5}, "sites": [["Rb", "2a", 0, 0, 0], ["Ag", "2d", 0, 0.5, 0.5], ["Re", "4i", 0.2159, 0, 0.6794], ["O", "4i", 0.1601, 0, 0.4201], ["O", "4i", 0.3929, 0, 0.7854], ["O", "8j", 0.1516, 0.2416, 0.7532]], "relaxed_in": "r²SCAN", "starting_structure": "a calculated one from the Alexandria database"}, "values": {"electron_mass_mₑ": 3.5, "electron_masses_by_direction_mₑ": {"along b": 2.4, "at 16° from a": 3.7, "at 16° from the normal to the ab plane": 6.1}, "electron_density_of_states_mass_mₑ": 5.6, "effective_density_of_conduction_states_at_300_K_per_cm3": 3.3e+20, "conduction_bottom_at": "zone-boundary point k = (0.5, 0.5, −0.5)", "distance_to_the_next_conduction_band_eV": 0.28, "hole_mass_mₑ": 12, "hole_masses_by_direction_mₑ": {"along b": 4.5, "at 5° from the normal to the ab plane": 50, "at 5° from a": "over 50"}, "hole_density_of_states_mass_mₑ": 15, "effective_density_of_valence_states_at_300_K_per_cm3": 1.5e+21, "valence_top_at": "zone-boundary point k = (0.5, 0.5, 0)", "distance_to_the_next_valence_band_eV": 0.37}, "ground_state": {"method": "r²SCAN", "program": "dft", "energy_above_hull_meV_per_atom": 39, "magnetic_order": "none"}, "notes_on_the_results": {"notes": ["Holes, whose edge lies at the zone-boundary point k = (0.5, 0.5, 0): 4.55 mₑ along b, 49.6 at 5° from the normal to the ab plane and 100 at 5° from a, with a harmonic mean of 12.0. Their density-of-states mass, with all bands and valleys, is 15.3 mₑ. At the edge's own wavevector, the next band lies 0.52 eV lower. Among the states within 0.1 eV of the edge, that vertical distance falls to about 0.37 eV.", "The remaining notes are on the crystal's structure and ground state.", "The crystal's relaxation moved far from the starting structure."], "on_the_method": {"known_error": "We have no test on bands as narrow as its electrons' and holes', whose masses depend strongly on the functional, and whose real carriers often hop as small polarons."}}, "run_times": {"this_property": ["r²SCAN single point with band energies (12 atoms, 48 k-points, bands at 72 k-points): 8 s on 4 vCPUs (AMD EPYC).", "r²SCAN single point with band energies, 4 runs (12 atoms, 48 k-points): from 4 s (bands at 103 k-points) to 11 s (bands at 320 k-points) on 16 vCPUs (AMD EPYC), summing to 26 s.", "BoltzTraP2, band interpolation and Boltzmann transport (12 atoms, 4 bands, 418 irreducible k-points): 6 s on 4 vCPUs (Intel Xeon).", "Together these used 7.9 vCPU-minutes."]}}